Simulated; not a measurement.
{"formula": "SrVCoAs2", "space_group": "I-4m2", "property": "magnetocrystalline anisotropy and orbital moments", "method": {"name": "r²SCAN with spin–orbit coupling, in the projected form, by second variation, summed by tetrahedra", "program": "dft", "known_error": "On 20 ferromagnetic metals in our tests, given their measured structures and orders, it had the measured easy direction for 16 and the anisotropy constant within a factor of two for 10, but another order can reverse its sign. r²SCAN has no unique form for spins that can tilt. On 60 random magnets with small cells, in the DFT code but with smearing, older PAW data and coarser k-meshes, the spin–orbit part in its multicollinear form, which we trust less, differed from the projected form's by a median of 21%, and had the other sign for 6. In the projected form, second variation came within 10% of self-consistent runs for 56 of the 58 of those that had both."}, "notes": ["In the calculated order, spins are opposed in all of the Co–V pairs at 2.77 Å and in none of the Co–Co pairs at 3.91 Å. The real crystal's pattern can be another.", "The anisotropy is for 0 K, and includes the dipolar energy. We haven't tested the orbital moments against measurements.", "The remaining notes are on the crystal's structure and ground state.", "r²SCAN puts the magnetic metals Cr, Fe and Co too low in energy beside many of their compounds, so one that has been made can seem unstable, most of all where that element is among its competing phases.", "r²SCAN can give a metal moments that are too large, or that the real one lacks, and can choose the wrong order."], "values": {"anisotropy_constant_MJ_per_m3": -0.56, "anisotropy_energy_meV_per_magnetic_atom": -0.17, "easy_plane_at_right_angles_to": "c", "direction_is_clear_of_the_k_point_error": true, "orbital_moments_μB": {"spins along c": {"V": -0.014, "Co": 0.074, "As": 0.002}, "spins along a": {"V": -0.034, "Co": 0.103, "As": 0.002}}}, "structure": {"cell": {"a": 3.912, "c": 13.088}, "sites": [["Sr", "2a", 0, 0, 0], ["V", "2c", 0, 0.5, 0.25], ["Co", "2d", 0, 0.5, 0.75], ["As", "4e", 0, 0, 0.3619]], "relaxed_in": "r²SCAN", "starting_structure": "a calculated one from the Alexandria database"}, "ground_state": {"method": "r²SCAN", "program": "dft", "energy_above_hull_meV_per_atom": 39, "magnetic_order": "ferrimagnetic", "kind_of_order_is_decided_in_this_method": false}, "notes_on_the_results": {"notes": ["Spin–orbit coupling is added to the collinear state by second variation. In r²SCAN the spin moments within atomic spheres are V 1.57, Co −1.73, As −0.07 μB. The magnetic atoms are taken to be those of V and Co.", "The spins lie in the plane at right angles to c. Along c they cost 0.174 meV per magnetic atom more, so K = −0.56 MJ/m³, to within about 0.01 from the k-points and how they are summed.", "In meV per magnetic atom, the energy along a less that along c is made of −0.184 from spin–orbit coupling in second variation with smearing, −0.005 from removing the smearing and +0.015 from the dipolar fields between the atoms (without a sample's shape). Half the change in each element's spin–orbit energy is Sr −0.002, V −0.034, Co −0.127, As −0.018. That splits what two elements cause together equally between them, and would add up to the first part if second order were exact.", "Orbital moments are means over a site's atoms, projected on orthogonalised (Löwdin) atomic orbitals, in second variation, and positive where parallel to the atom's spin.", "The dipolar part is summed over the spin density of the run without spin–orbit coupling. It leaves out each atom's field on itself, taking an atom to be all the points that lie nearest to it. With touching spheres as the atoms, it would be +0.016 meV per magnetic atom, in place of +0.015.", "In its projected form, r²SCAN sees the spin density only along the direction that is being tested, so a tilt of the spins away from that direction has no exchange field.", "The finest k-mesh has 4,096 points. The directions' energies are summed on it by tetrahedra, which have no smearing but converge more slowly with the k-mesh. The density, the spin and orbital moments and the elements' shares have a Gaussian smearing of 0.1 eV. The PAW data and the cutoff, of 561 eV, are the defaults of the DFT code."]}, "run_times": {"this_property": ["r²SCAN single point (5 atoms, 512 k-points, spin-polarised): 21 s on 4 vCPUs (Intel Xeon).", "NumPy and SciPy, dipolar sum over the spin density: 3 s on 4 vCPUs (Intel Xeon).", "r²SCAN single point with force-theorem magnetic anisotropy, continued from the converged state, 2 runs (5 atoms, 512 k-points, spin-polarised): 60 s and 3.0 min (4,096-point k-mesh for the non-self-consistent bands) on 4 vCPUs (Intel Xeon).", "Together these used 17 vCPU-minutes."]}}